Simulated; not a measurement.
{"formula": "CsHgScTe3", "space_group": "Cmcm", "property": "Bader charges", "method": {"name": "r²SCAN+rVV10, with Bader's analysis of the density", "program": "our DFT code", "known_error": "In our tests on over 100 crystals, our DFT code's and VASP's mean charges of an element differed by 0.01 e in the median, and by about 0.3 e at most, in perchlorates, where our DFT code's match a calculation with all the electrons."}, "notes": ["Sites are numbered by element in the order of the structure's list, and are given only where an element's atoms differ by 0.05 e or more.", "A Bader charge is not an oxidation state: in a salt it's usually smaller, and in an alloy it also counts how the atoms share the space.", "Our own script averages the atoms' charges, and gives any maximum of the density on a bond between two like atoms of a non-metal or metalloid to those atoms.", "The values leave out spin–orbit coupling.", "The remaining notes are on the crystal's structure and ground state.", "Without spin–orbit coupling, a narrow gap in r²SCAN+rVV10 of a compound of Sb, Te, Hg or Tl can be too wide as well as too narrow.", "With spin–orbit coupling a gap in r²SCAN+rVV10 is usually too narrow, so it needn't be nearer the real one than the gap without."], "structure": {"cell": {"a": 4.349, "b": 16.723, "c": 11.476}, "sites": [["Cs", "4c", 0, 0.2472, 0.25], ["Hg", "4c", 0, 0.5479, 0.25], ["Sc", "4a", 0, 0, 0], ["Te", "4c", 0, 0.9371, 0.25], ["Te", "8f", 0, 0.3798, 0.5339]], "relaxed_in": "r²SCAN+rVV10", "starting_structure": "a calculated one, made by putting other elements into a structure from the Materials Project or the Crystallography Open Database and relaxing it with the learned potential PET-OMat"}, "values": {"mean_charges_e": {"Cs": 0.78, "Hg": 0.02, "Sc": 1.72, "Te": -0.84}, "charges_of_unlike_sites_e": {"Te1": -0.78, "Te2": -0.87}, "mean_basin_volumes_Å3": {"Cs": 38.5, "Hg": 25.7, "Sc": 12.4, "Te": 44.0}}, "ground_state": {"method": "r²SCAN+rVV10", "program": "our DFT code", "energy_above_hull_meV_per_atom": 4, "magnetic_order": "none"}, "run_times": {"this_property": ["Our DFT code, r²SCAN+rVV10 single point with Bader charges (12 atoms, 120 k-points): 81 s on 4 vCPUs (Intel Xeon)."]}}